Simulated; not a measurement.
{"formula": "RbGaBiH", "space_group": "P3m1", "property": "effective masses", "method": {"name": "r²SCAN+rVV10 without spin–orbit coupling or phonons, as the bare bands' conductivity masses, averaged over each edge's carriers at 300 K", "program": "The DFT code and BoltzTraP2 26.3.1", "known_error": "In our tests on two lead chalcogenides, of whose gaps spin–orbit coupling takes much, masses without it were about four times the measured ones or more."}, "notes": ["A carrier's mass is the harmonic mean over directions.", "The distance to the next band is the least at one k-point, among the states within 0.1 eV of the edge.", "Spin–orbit coupling splits a degenerate valence top, and can make the holes' density-of-states mass lighter.", "The remaining notes are on the crystal's structure and ground state.", "Without spin–orbit coupling, the gap in r²SCAN+rVV10 of a compound of Pb, Bi or Po can be far wider than the real one, as it is in PbTe and Bi₂Te₃.", "With spin–orbit coupling a gap in r²SCAN+rVV10 is usually too narrow, so it needn't be nearer the real one than the gap without."], "caution": "Some of these results are doubtful; see the notes after them.", "values": {"electron_mass_mₑ": 0.022, "electron_masses_by_direction_mₑ": {"in the ab plane": 0.015, "along c": 0.39}, "electron_density_of_states_mass_mₑ": 0.037, "effective_density_of_conduction_states_at_300_K_per_cm3": 1.8e+17, "conduction_bottom_at": "A", "distance_to_the_next_conduction_band_eV": 3.07, "hole_mass_mₑ": 0.36, "hole_masses_by_direction_mₑ": {"in the ab plane": 0.24, "along c": 6.8}, "hole_density_of_states_mass_mₑ": 1.0, "effective_density_of_valence_states_at_300_K_per_cm3": 2.6e+19, "valence_top_at": "A", "distance_to_the_next_valence_band_eV": 0.0}, "structure": {"cell": {"a": 4.494, "c": 6.188}, "sites": [["Rb", "1a", 0, 0, 0], ["Ga", "1b", "1/3", "2/3", 0.3976], ["Bi", "1c", "2/3", "1/3", 0.5541], ["H", "1b", "1/3", "2/3", 0.1344]], "relaxed_in": "r²SCAN+rVV10", "starting_structure": "a calculated one from the Alexandria database"}, "ground_state": {"method": "r²SCAN+rVV10", "program": "dft", "energy_above_hull_meV_per_atom": 0, "magnetic_order": "none"}, "notes_on_the_results": {"notes": ["Spin–orbit coupling, which is left out, takes much of HSE06's gap, so the real masses may be far from these, and even several times lighter.", "Two bands meet at the valence top, to within 5 meV.", "With spin–orbit coupling HSE06 leaves little or no gap, so the real crystal may be a semimetal without these band edges."]}, "run_times": {"this_property": ["r²SCAN+rVV10 single point with band energies, 6 runs (4 atoms, 240 k-points): from 9 s (bands at 72 k-points) to 15 s (bands at 320 k-points) on 4 vCPUs (Intel Xeon), summing to 68 s.", "BoltzTraP2, band interpolation and Boltzmann transport (4 atoms, 3 bands, 458 irreducible k-points): 27 s on 4 vCPUs (AMD EPYC).", "Together these used 6.3 vCPU-minutes."]}}